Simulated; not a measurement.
{"material": "amorphous SiO₂/largely crystalline HfO₂ with an oxide layer of 75% Al and 25% Ba", "family": "dipole layers between amorphous silica and largely crystalline hafnia", "design": {"dopant": "Ba", "codopant": "Al", "share": 75}, "added_cations_1e14_per_cm2": {"Al": 5.44, "Ba": 1.81}, "method": "Learned potentials made this structure. NEP89 quenched the two films, and PET-MAD relaxed them, and then, with every mass set to 25 u, melted the middle of the stack at 5000 K, held it at 3200 K for 4.5 ps, cooled it to 1400 K in 9 ps and then to 100 K, and relaxed it. r²SCAN at 500 eV (PAW, Γ point, dipole correction) then relaxed it for up to 12 steps, towards 0.12 eV/Å. Atoms tagged 0 stayed where the potentials put them, and those tagged 2 moved as one body. The undoped stacks' and crystalline oxides' values were calculated beforehand in the DFT code, with the same PAW files. A threshold shift is the vacuum step of a blank, which is the same stack with a layer of HfO₂, less this stack's.", "check_against_measurements": "This method missed its check: for six elements, differences between mean shifts were 0.32 V off, where 0.25 was allowed and predicting no change gives 0.44. That supports a large change's direction, and not its size. The other quantities are unchecked. Measured with Al alone, in other stacks: +40 mV for each 10¹⁴/cm² (Suarez-Segovia et al., IEEE Electron Device Letters), and +0.12 V for 0.56 nm of its oxide (Zheng et al., IEEE Transactions on Electron Devices, 2022). No measured shift was compared for Ba.", "limits": "There is no silicon channel, gate metal or fixed charge, and the layer was put at the interface by hand. The potentials have no explicit long-range electrostatics. PET-MAD's energies favour large dipoles more than r²SCAN's do, so it probably exaggerates differences between layers. The slab's free faces can set its gap. The melt's height is fixed by an assumed volume for each oxide, which the added thickness mostly repeats.", "note": "This is one small glass. Its step scatters from glass to glass by 0.6 to 1.2 V, depending on the layer, so only the mean of many is a prediction. A state's shares are as the DFT code divides it among the atoms, and another division would give other shares.", "zero_of_the_shifts": "The blank only adds HfO₂ to HfO₂, which should shift nothing, yet its vacuum step lies 0.26 ± 0.05 V from that of the stack with no layer, for an unknown cause. So the zero of these shifts is unsure by about that much, and those from the blank were mostly more negative than the measured ones.", "threshold_shift_of_all_cells_V": {"mean": -0.43, "standard_error": 0.08, "cells": 127, "mean_from_the_stack_with_no_layer": -0.165}, "r2SCAN": {"vacuum_step_hafnia_less_silica_eV": -2.098, "slab_gap_eV": 3.478, "highest_filled_state_shares": {"Si": 0.05, "O": 0.95, "Hf": 0.0, "Al": 0.0, "Ba": 0.0}, "lowest_empty_state_shares": {"Si": 0.0, "O": 0.37, "Hf": 0.59, "Al": 0.04, "Ba": 0.0}, "threshold_shift_V": 0.232, "largest_force_left_eV_per_angstrom": 0.102, "dopants": {"Al": {"effective_coordination_number": 4.21, "oxygen_bond_angstrom": 1.798, "share_of_its_oxygens_on_Si": 0.27, "share_of_its_oxygens_on_Hf": 0.73}, "Ba": {"effective_coordination_number": 5.11, "oxygen_bond_angstrom": 2.763, "share_of_its_oxygens_on_Si": 0.5, "share_of_its_oxygens_on_Hf": 0.57}}, "Si_O_Si_bridges": 45, "oxygens_on_one_Si": 7, "O_O_bonds": 0}, "structure_from_the_learned_potentials": {"cell_angstrom": [10.5, 10.5, 29.0], "elements": "Si O O O O Si O Si O O O O O O O O Si O O O O Si Si O Si Si Si Si O O O O O O O O O Si O O O Si Si O O O Si O Si Si Si Si O O Si O O O O O O O Si Si O O Si Si O Si O O O O O O O Hf O O O O O O Hf Hf Hf Hf Hf Hf Hf O O Hf Hf Hf Hf Hf Hf Hf Hf Hf Hf O O O O O Hf O O O Hf O O Hf O O O O O O O O O O O O O Hf O O Hf O O O O O Hf O O O O O O O Al O O O Ba Al Al Al Al O O O Ba O Al O O", "tags": "0000011001100101111111111000100010000001101111100111010010010100111111102211121211121211122221211111122122122111212211122212221222112222111221121111111111111111111", "positions_angstrom": [[9.438, 1.567, 7.502], [3.667, 6.087, 7.661], [10.252, 8.343, 5.881], [7.912, 2.169, 7.655], [0.241, 3.894, 8.783], [10.39, 8.227, 12.372], [6.994, 0.916, 17.764], [0.986, 3.529, 7.41], [6.335, 0.138, 7.416], [7.699, 4.868, 9.964], [3.769, 1.428, 10.234], [3.45, 8.221, 9.184], [4.907, 9.695, 5.524], [1.274, 2.029, 10.901], [9.073, 8.654, 8.381], [9.187, 3.079, 10.508], [3.571, 4.389, 12.078], [6.014, 1.562, 11.607], [2.281, 5.351, 11.831], [3.724, 8.586, 13.527], [0.127, 6.78, 13.073], [6.804, 6.101, 10.428], [6.492, 1.883, 13.115], [9.382, 9.274, 13.191], [9.496, 4.639, 9.851], [6.342, 1.71, 7.771], [2.511, 9.424, 8.594], [1.383, 8.343, 6.085], [1.365, 8.823, 12.258], [2.467, 2.821, 7.532], [5.47, 8.047, 7.465], [5.261, 2.635, 6.955], [6.698, 3.484, 13.238], [9.355, 0.16, 6.721], [1.267, 4.969, 6.735], [10.402, 2.577, 6.646], [9.43, 6.233, 9.121], [3.481, 10.419, 5.936], [10.253, 1.352, 8.896], [1.916, 10.219, 9.848], [5.376, 6.42, 9.653], [2.72, 5.62, 6.415], [2.426, 9.501, 13.225], [4.562, 3.832, 10.88], [6.007, 2.169, 9.257], [6.7, 6.009, 12.116], [2.408, 0.886, 10.873], [7.583, 8.795, 6.136], [6.082, 9.27, 6.601], [5.069, 2.315, 10.512], [0.735, 5.351, 12.479], [9.027, 7.66, 9.63], [2.229, 6.995, 5.651], [9.712, 0.781, 11.601], [9.071, 9.065, 6.792], [2.196, 9.582, 5.366], [10.247, 1.065, 14.378], [1.453, 8.596, 7.691], [3.56, 4.339, 5.748], [7.506, 7.594, 10.286], [3.37, 10.364, 7.576], [9.906, 8.212, 10.849], [4.518, 7.212, 8.474], [3.714, 2.834, 6.435], [7.838, 0.986, 13.411], [6.376, 5.403, 14.867], [9.372, 0.445, 13.145], [6.131, 5.011, 13.29], [3.15, 3.098, 12.92], [10.202, 1.86, 10.442], [5.366, 1.174, 13.98], [3.457, 1.497, 5.505], [0.287, 9.9, 21.608], [3.792, 2.127, 21.816], [8.868, 6.02, 19.167], [1.802, 9.78, 14.684], [2.505, 1.939, 15.214], [7.29, 0.654, 23.196], [3.812, 1.061, 18.037], [7.286, 9.9, 21.609], [5.511, 6.711, 16.876], [3.283, 5.807, 17.779], [5.588, 3.47, 20.017], [5.538, 7.061, 23.627], [7.27, 4.759, 19.527], [3.79, 0.653, 23.195], [4.046, 8.41, 15.566], [7.334, 10.145, 19.409], [2.064, 7.595, 18.29], [2.038, 8.492, 22.092], [9.039, 3.245, 22.112], [9.037, 4.619, 23.581], [2.04, 1.804, 23.632], [9.143, 7.6, 17.988], [5.539, 8.491, 22.092], [0.212, 10.146, 19.518], [2.129, 2.216, 18.21], [5.539, 2.151, 18.322], [4.813, 4.678, 16.553], [3.708, 4.942, 19.599], [3.842, 10.107, 19.519], [7.288, 5.911, 23.206], [3.788, 5.911, 23.206], [2.123, 8.812, 19.944], [9.038, 7.06, 23.627], [5.537, 9.865, 23.559], [9.085, 8.748, 19.938], [2.036, 4.619, 23.581], [5.54, 3.243, 22.113], [2.34, 7.299, 16.164], [6.671, 3.994, 17.744], [1.895, 0.821, 19.636], [0.288, 5.91, 23.205], [0.811, 4.344, 13.774], [3.787, 4.651, 21.627], [0.289, 0.654, 23.195], [1.982, 3.514, 19.924], [7.196, 8.468, 18.182], [9.114, 0.719, 19.226], [0.288, 4.652, 21.625], [5.538, 4.619, 23.58], [7.289, 4.653, 21.626], [0.351, 8.814, 17.977], [0.289, 2.129, 21.816], [9.041, 9.864, 23.56], [2.037, 7.06, 23.625], [3.957, 8.544, 18.032], [3.789, 7.375, 21.81], [0.288, 7.374, 21.808], [9.039, 8.49, 22.092], [5.473, 8.737, 19.986], [9.062, 3.631, 19.834], [2.041, 3.243, 22.112], [9.04, 1.803, 23.634], [7.288, 7.374, 21.809], [7.291, 2.129, 21.817], [0.983, 3.914, 17.577], [0.815, 1.083, 17.093], [0.294, 4.861, 19.373], [5.542, 1.804, 23.634], [2.04, 9.866, 23.56], [1.956, 6.112, 19.81], [0.486, 6.274, 17.705], [3.784, 9.899, 21.607], [2.96, 4.599, 15.543], [5.534, 6.047, 19.432], [2.239, 3.478, 14.33], [3.879, 3.554, 18.107], [8.434, 7.066, 16.257], [2.832, 0.315, 12.345], [8.93, 2.266, 16.935], [1.84, 5.502, 16.638], [4.287, 1.38, 15.315], [1.178, 0.725, 15.391], [5.567, 7.64, 18.517], [5.568, 0.738, 19.836], [4.544, 5.222, 13.092], [5.97, 8.202, 14.816], [6.09, 9.077, 12.481], [10.265, 5.11, 11.244], [6.825, 6.964, 15.674], [5.129, 2.702, 16.143], [4.162, 10.257, 15.892]]}, "structure_after_r2SCAN": {"cell_angstrom": [10.5, 10.5, 29.0], "elements": "Si O O O O Si O Si O O O O O O O O Si O O O O Si Si O Si Si Si Si O O O O O O O O O Si O O O Si Si O O O Si O Si Si Si Si O O Si O O O O O O O Si Si O O Si Si O Si O O O O O O O Hf O O O O O O Hf Hf Hf Hf Hf Hf Hf O O Hf Hf Hf Hf Hf Hf Hf Hf Hf Hf O O O O O Hf O O O Hf O O Hf O O O O O O O O O O O O O Hf O O Hf O O O O O Hf O O O O O O O Al O O O Ba Al Al Al Al O O O Ba O Al O O", "tags": "0000011001100101111111111000100010000001101111100111010010010100111111102211121211121211122221211111122122122111212211122212221222112222111221121111111111111111111", "positions_angstrom": [[9.438, 1.567, 7.502], [3.667, 6.087, 7.661], [10.252, 8.343, 5.881], [7.912, 2.169, 7.655], [0.241, 3.894, 8.783], [10.336, 8.303, 12.375], [6.972, 1.218, 17.54], [0.986, 3.529, 7.41], [6.335, 0.138, 7.416], [7.677, 4.864, 9.886], [3.733, 1.439, 10.109], [3.45, 8.221, 9.184], [4.907, 9.695, 5.524], [1.259, 2.067, 10.874], [9.073, 8.654, 8.381], [9.165, 3.091, 10.49], [3.509, 4.419, 12.02], [5.898, 1.6, 11.589], [2.22, 5.392, 11.809], [3.632, 8.655, 13.431], [0.104, 6.852, 13.057], [6.8, 6.103, 10.361], [6.428, 1.945, 13.075], [9.344, 9.341, 13.215], [9.476, 4.643, 9.83], [6.342, 1.71, 7.771], [2.511, 9.424, 8.594], [1.383, 8.343, 6.085], [1.285, 8.945, 12.229], [2.467, 2.821, 7.532], [5.47, 8.047, 7.465], [5.261, 2.635, 6.955], [6.694, 3.545, 13.171], [9.355, 0.16, 6.721], [1.267, 4.969, 6.735], [10.402, 2.577, 6.646], [9.43, 6.233, 9.121], [3.481, 10.419, 5.936], [10.253, 1.352, 8.896], [1.884, 10.222, 9.826], [5.348, 6.411, 9.647], [2.72, 5.62, 6.415], [2.368, 9.62, 13.171], [4.462, 3.844, 10.804], [6.017, 2.166, 9.258], [6.72, 6.031, 12.034], [2.384, 0.922, 10.799], [7.583, 8.795, 6.136], [6.082, 9.27, 6.601], [5.005, 2.342, 10.45], [0.675, 5.416, 12.457], [9.013, 7.659, 9.618], [2.229, 6.995, 5.651], [9.706, 0.816, 11.602], [9.071, 9.065, 6.792], [2.196, 9.582, 5.366], [10.129, 1.185, 14.372], [1.453, 8.596, 7.691], [3.56, 4.339, 5.748], [7.469, 7.602, 10.197], [3.37, 10.364, 7.576], [9.823, 8.244, 10.866], [4.518, 7.212, 8.474], [3.714, 2.834, 6.435], [7.759, 1.028, 13.333], [6.329, 5.541, 14.743], [9.3, 0.502, 13.132], [6.116, 5.064, 13.186], [3.09, 3.154, 12.907], [10.188, 1.881, 10.432], [5.296, 1.31, 13.965], [3.457, 1.497, 5.505], [0.259, 10.245, 21.358], [3.763, 2.471, 21.566], [8.837, 6.346, 18.969], [1.754, 9.999, 14.603], [2.412, 2.12, 15.294], [7.262, 0.999, 22.947], [3.792, 1.337, 17.772], [7.258, 10.245, 21.36], [5.454, 7.023, 16.616], [3.236, 6.067, 17.558], [5.58, 3.794, 19.787], [5.51, 7.406, 23.378], [7.248, 5.073, 19.287], [3.761, 0.997, 22.945], [4.098, 8.526, 15.415], [7.314, 10.45, 19.169], [2.014, 7.877, 18.059], [2.01, 8.836, 21.842], [9.011, 3.589, 21.862], [9.009, 4.963, 23.331], [2.012, 2.149, 23.382], [9.107, 7.887, 17.749], [5.511, 8.836, 21.842], [0.197, 10.494, 19.213], [2.11, 2.508, 17.984], [5.522, 2.444, 18.121], [4.787, 4.918, 16.34], [3.677, 5.256, 19.363], [3.805, 10.401, 19.275], [7.26, 6.255, 22.957], [3.76, 6.256, 22.956], [2.068, 9.14, 19.69], [9.01, 7.404, 23.377], [5.509, 10.21, 23.309], [9.063, 9.084, 19.676], [2.008, 4.963, 23.331], [5.511, 3.588, 21.863], [2.304, 7.523, 15.937], [6.649, 4.279, 17.516], [1.912, 1.149, 19.445], [0.26, 6.255, 22.955], [0.726, 4.42, 13.764], [3.758, 4.996, 21.377], [0.261, 0.999, 22.945], [1.954, 3.834, 19.679], [7.168, 8.766, 17.922], [9.068, 1.051, 19.031], [0.259, 4.997, 21.376], [5.51, 4.964, 23.331], [7.261, 4.997, 21.376], [0.309, 9.09, 17.713], [0.261, 2.474, 21.567], [9.013, 10.208, 23.31], [2.009, 7.405, 23.376], [3.918, 8.771, 17.856], [3.76, 7.719, 21.56], [0.259, 7.718, 21.559], [9.011, 8.834, 21.842], [5.473, 9.054, 19.742], [9.036, 3.948, 19.59], [2.012, 3.588, 21.862], [9.011, 2.148, 23.384], [7.26, 7.718, 21.559], [7.262, 2.473, 21.568], [0.953, 4.178, 17.33], [0.705, 1.246, 17.073], [0.266, 5.162, 19.141], [5.513, 2.148, 23.384], [2.011, 10.21, 23.311], [1.921, 6.43, 19.594], [0.444, 6.539, 17.488], [3.756, 10.244, 21.357], [2.939, 4.816, 15.364], [5.515, 6.356, 19.168], [2.181, 3.601, 14.294], [3.864, 3.831, 17.921], [8.395, 7.205, 16.072], [2.859, 0.38, 12.26], [8.887, 2.598, 16.698], [1.802, 5.765, 16.407], [4.226, 1.524, 15.302], [1.076, 0.87, 15.363], [5.55, 7.946, 18.284], [5.528, 1.045, 19.613], [4.531, 5.257, 12.974], [5.991, 8.358, 14.508], [5.904, 9.201, 12.188], [10.192, 5.135, 11.248], [6.812, 7.159, 15.424], [5.064, 2.946, 15.964], [4.166, 10.365, 15.757]]}, "run_times": ["melt and quench of 2 cells with the learned potential PET-MAD, 64 runs (163 atoms): 2,420 to 5,878 s each on 4 vCPUs (AMD EPYC, Intel Xeon).", "r²SCAN relaxation, 127 runs (163 atoms): 106 to 1,000 s each on 16 vCPUs (AMD EPYC, Intel Xeon).", "HSE06 single point, 4 runs (163 atoms): 404 to 1,352 s each on 16 vCPUs (AMD EPYC, Intel Xeon)."]}